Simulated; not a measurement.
{"formula": "BP", "space_group": "F-43m", "property": "the optical frequencies, with the atoms that move in each", "method": {"name": "lattice dynamics at Γ, starting from the crystal as relaxed in vdW-DF-cx", "program": "VASP 6.6.1", "run_in": "vdW-DF-cx", "as_run": ["VASP calculated the vibrations at Γ from displacements in vdW-DF-cx, for the relaxed crystal."], "in_general": "The harmonic frequencies at the zone centre of the primitive cell are calculated in the ground state's own method and magnetic order, for a metal or an insulator. They leave out the longitudinal shift, anharmonicity and the rest of the zone, so they can't show that a crystal is stable. Against 15 or more crystals' measurements, r²SCAN's and HSE06's highest frequency was typically 2 or 3% off, more if soft. Our DFT code gives the force constants, or VASP the forces on displaced atoms, from which our own scripts take them. The scripts impose the crystal's symmetry and the acoustic sum rule, and find the modes."}, "notes": ["VASP calculated the vibrations at Γ from displacements in vdW-DF-cx, for the relaxed crystal."], "structure": {"cell": {"a": 4.539}, "sites": [["B", "4a", 0, 0, 0], ["P", "4c", 0.25, 0.25, 0.25]], "relaxed_in": "vdW-DF-cx", "starting_structure": "a measured one from the Crystallography Open Database"}, "values": {"lowest_optical_vibration_at_Γ_in_cm⁻¹": 804, "highest_vibration_at_Γ_without_the_longitudinal_shift_in_cm⁻¹": 804}, "notes_on_the_results": {"notes": ["Optical vibrations at Γ in cm⁻¹: 804 (×3). Its kinetic energy is 74% B and 26% P. In a polar crystal these are the transverse frequencies.", "Each element's frequency in cm⁻¹, if one of its atoms moved in every primitive cell, all in step, with the other atoms held, as a root mean square over sites and directions: B 692 and P 409. That leaves out the forces between an atom and its own copies, the nearest 3.2 Å away, so an atom that moved alone could be far faster. The root mean square of all the frequencies at Γ, with the three acoustic ones as zero, is 568 cm⁻¹."]}, "run_times": {"this_calculation": ["VASP, vdW-DF-cx forces in one displaced cell for Γ phonons, 2 runs (2 atoms, 7×7×7 k-mesh): 9 to 13 s each on 16 vCPUs (AMD EPYC)."]}}